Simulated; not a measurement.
{"formula": "MnNi2Pd9", "space_group": "P4/mmm", "property": "Bader charges", "method": {"name": "r²SCAN, with Bader's analysis of the density", "program": "our DFT code", "known_error": "In our tests on over 100 crystals, our DFT code's and VASP's mean charges of an element differed by 0.01 e in the median, and by about 0.3 e at most, in perchlorates, where our DFT code's match a calculation with all the electrons."}, "notes": ["Sites are numbered by element in the order of the structure's list, and are given only where an element's atoms differ by 0.05 e or more.", "A Bader charge is not an oxidation state: in a salt it's usually smaller, and in an alloy it also counts how the atoms share the space.", "Our own script averages the atoms' charges, and gives any maximum of the density on a bond between two like atoms of a non-metal or metalloid to those atoms.", "Electrons between the atoms, as in an electride, count as an atom's unless the density has a maximum there.", "The remaining notes are on the crystal's structure and ground state.", "r²SCAN can give a metal moments that are too large, or that the real one lacks, and can choose the wrong order."], "structure": {"cell": {"a": 3.845, "c": 11.587}, "sites": [["Mn", "1a", 0, 0, 0], ["Ni", "2g", 0, 0, 0.3382], ["Pd", "1c", 0.5, 0.5, 0], ["Pd", "2e", 0, 0.5, 0.5], ["Pd", "2h", 0.5, 0.5, 0.3354], ["Pd", "4i", 0, 0.5, 0.1711]], "relaxed_in": "r²SCAN", "starting_structure": "a calculated one from the Alexandria database"}, "values": {"mean_charges_e": {"Mn": 0.97, "Ni": 0.36, "Pd": -0.19}, "charges_of_unlike_sites_e": {"Pd1": -0.32, "Pd2": -0.12, "Pd3": -0.13, "Pd4": -0.22}, "mean_basin_volumes_Å3": {"Mn": 10.7, "Ni": 11.2, "Pd": 15.4}}, "ground_state": {"method": "r²SCAN", "program": "our DFT code", "energy_above_hull_meV_per_atom": 39, "magnetic_order": "ferromagnetic"}, "run_times": {"this_property": ["Our DFT code, r²SCAN single point with Bader charges (12 atoms, 486 k-points, spin-polarised): 36 s on 16 vCPUs (AMD EPYC)."]}}